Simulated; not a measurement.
{"formula": "TaCoIrZn", "space_group": "F-43m", "property": "optical response and colour of a metal", "method": {"name": "r²SCAN", "program": "dft", "known_error": "In our tests on 21 metals, its reflectance near 633 nm missed the measured one by 4 percentage points in the median, but by 19 to 28 in copper, TiN and AuAl₂, and in an earlier test by 38 in VN."}, "notes": ["The spectrum is that of independent particles, without local fields or spin–orbit coupling. The free electrons' damping isn't calculated, but taken as 0.1 eV. The transitions between bands are smeared by 0.1 eV, and their lifetimes, which would smooth peaks and dips, are left out.", "A reflectance is a flat surface's at normal incidence, and the colour is that of its mirror reflection in daylight. They and ε are means over polarisations. The film is free-standing and has that mean ε, and the sunlight is AM1.5G. The sphere is far smaller than the wavelength, and a value for a range is a mean over photon energy.", "These are the figures of the magnetic order that is given, and can change much with that order. The plasma energy and colour can be far off if the moments are false. Its magnetic order, with its orbitals, has less symmetry than the structure, and so adds to any difference between polarisations. Domains, or warmth, would average that part out.", "The lowest plasmon is taken as the first energy at which ε₁ rises through zero with an ε₂ under 2, or under 5 if that zero is sharp. The strongest peak of energy loss can lie far higher. Over 8 eV ε₁ often grazes zero, so the plasmon can be many eV wide, and another zero could have counted. Its energy hasn't been tested against measurement."], "caution": "The crystal's structure or ground state is in some doubt; see the notes after the results.", "values": {"unscreened_plasma_energy_of_free_electrons_eV": 3.0, "lowest_plasmon_eV": 16.21, "interband_onset_eV": null, "reflectance_percent": {"450 nm": 50, "550 nm": 49, "633 nm": 48, "650 nm": 48}, "permittivity_at_633_nm": {"ε1": 16, "ε2": 18}, "interband_ε2": {"0.5 eV": 36, "0.75 eV": 29, "1 eV": 17, "1.25 eV": 12, "1.5 eV": 17, "2 eV": 18, "3 eV": 21, "5 eV": 11}, "colour_CIELAB": {"L*": 75, "a*": -1, "b*": -1, "C*": 1}, "sunlight_absorbed_by_an_opaque_piece_percent": 51, "daylight_through_a_10_nm_film_percent": 20, "width_of_hyperbolic_range_eV": null, "absorption_of_a_small_sphere_in_water_um2_per_um3": {"400 to 700 nm": 7.6, "700 to 1350 nm": 4.2}, "mean_interband_ε2_from_800_to_2500_nm": 21}, "structure": {"cell": {"a": 6.087}, "sites": [["Ta", "4a", 0, 0, 0], ["Co", "4c", 0.25, 0.25, 0.25], ["Ir", "4d", 0.75, 0.75, 0.75], ["Zn", "4b", 0.5, 0.5, 0.5]], "relaxed_in": "r²SCAN", "starting_structure": "a calculated one from the Alexandria database"}, "ground_state": {"method": "r²SCAN", "program": "dft", "energy_above_hull_meV_per_atom": 0, "magnetic_order": "antiferromagnetic"}, "notes_on_the_results": {"notes": ["The free electrons' plasma energy is 3.00 eV (3.0 at 45° from a, 3.0 at 45° from a and 2.9 along b). The mean ε₁ first rises through zero at 0.55 eV, but with an ε₂ of 40 that is too damped to count as a plasmon. The lowest zero that is sharp, or has little loss, is the plasmon at 16.21 eV.", "Up to 8 eV, the mean ε₂ of the transitions between bands has a local peak of 28 at 3.5 eV. It is already over 1 at 0.3 eV, the lowest energy that is looked at, so no onset is given. A clear window, in which it stays under 1 just above the plasmon, is looked for only where the plasmon lies under 5 eV.", "Between 0.5 and 5 eV, a small sphere of it in water absorbs with its most prominent peak at 1.04 eV, where its cross-section for each volume is 5.5 μm² per μm³ and ε is 4.2 + 16i for the polarisation that absorbs most. By 5 eV that cross-section has risen further, to 48. The sphere's plasmon needs ε₁ near −3.5 and a small ε₂.", "From 0.48 eV to 0.59 eV, ε₁ is negative for one polarisation and positive for another, and that is the widest of several such stretches. But to count as hyperbolic it has to be larger in size than ε₂ in both, and no such range is 0.05 eV wide. Within that stretch it comes nearest at 0.53 eV, where ε is −2.3 + 42i at 45° from a and 2.2 + 40i along b.", "The order of its spins splits polarisations that the structure makes alike, so its contrast between polarisations and any hyperbolic range may owe something to that order, and aren't given as values.", "The remaining notes are on the crystal's structure and ground state.", "The crystal's relaxation moved far from the starting structure.", "The crystal's relaxation began in space group I-4m2 with 4 atoms in the primitive cell, and ended within 0.03 Å of the higher symmetry of space group F-43m.", "Only some starts reach its moments, and DFT often gives such a metal moments that the real one lacks, so this one's may not be real."]}, "run_times": {"this_property": ["r²SCAN single point with independent-particle optics (8 atoms, 768 k-points, 384-point k-mesh for the optics, 126 bands, k·p interpolation between the k-points, spin-polarised): 3.0 min on 4 vCPUs (AMD EPYC)."]}}